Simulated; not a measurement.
{"formula": "C15H18N4O2", "space_group": "P-1", "property": "refractive index and optical absorption", "method": {"name": "r²SCAN+rVV10 by independent particles, moved to HSE06's gap, without excitons, local fields, phonons or spin–orbit coupling", "program": "dft", "known_error": "In our tests on three crystals of molecules or rare-gas atoms the refractive index was 6 to 9% too high, partly because their relaxed cells are denser than the measured ones."}, "notes": ["Local fields, which are strong in a molecule or a molecular ion, would lower the index most along its bonds, and can halve the birefringence, though they hardly changed a carbonate's.", "The onsets rest on HSE06's gap, which is too narrow in such crystals, and leave out excitons, which lower a real edge and so take back much of that error, or reverse it. In our two tests, that gap lay 0.3 and 0.4 eV above the measured edge of absorption.", "Coordinates of k are in the reciprocal axes of the conventional cell.", "The remaining notes are on the crystal's structure and ground state.", "In a crystal of molecules, the gap in r²SCAN+rVV10 was typically 35 to 45% narrower than by G₀W₀ in our tests."], "structure": {"cell": {"a": 8.602, "b": 9.515, "c": 10.231, "alpha": 105.4, "beta": 104.39, "gamma": 113.3}, "sites": [["C", "2i", 0.0067, 0.2563, 0.3647], ["C", "2i", 0.0015, 0.89, 0.6015], ["C", "2i", 0.006, 0.0511, 0.8442], ["C", "2i", 0.0517, 0.5277, 0.2935], ["C", "2i", 0.1012, 0.8838, 0.1194], ["C", "2i", 0.1099, 0.6259, 0.791], ["C", "2i", 0.1356, 0.7631, 0.7544], ["C", "2i", 0.164, 0.4125, 0.4487], ["C", "2i", 0.1898, 0.5509, 0.4158], ["C", "2i", 0.2085, 0.9941, 0.3569], ["C", "2i", 0.2575, 0.6434, 0.92], ["C", "2i", 0.3642, 0.7151, 0.5062], ["C", "2i", 0.3552, 0.4318, 0.836], ["C", "2i", 0.4033, 0.4225, 0.195], ["C", "2i", 0.4677, 0.3168, 0.1457], ["H", "2i", 0.0705, 0.6322, 0.2625], ["H", "2i", 0.0893, 0.1551, 0.5136], ["H", "2i", 0.0888, 0.8181, 0.0104], ["H", "2i", 0.1226, 0.0477, 0.9097], ["H", "2i", 0.1411, 0.9774, 0.6193], ["H", "2i", 0.1961, 0.5665, 0.9751], ["H", "2i", 0.2722, 0.4254, 0.5411], ["H", "2i", 0.2462, 0.3331, 0.8457], ["H", "2i", 0.2898, 0.0376, 0.4732], ["H", "2i", 0.2847, 0.3953, 0.2229], ["H", "2i", 0.3766, 0.7693, 0.6192], ["H", "2i", 0.3439, 0.7729, 1.0009], ["H", "2i", 0.3374, 0.9843, 0.7893], ["H", "2i", 0.3717, 0.8055, 0.4579], ["H", "2i", 0.4214, 0.1865, 0.1236], ["H", "2i", 0.4843, 0.6984, 0.5142], ["H", "2i", 0.5261, 0.7758, 0.2513], ["H", "2i", 0.5635, 0.1051, 0.7322], ["O", "2i", 0.2941, 0.9104, 0.8413], ["O", "2i", 0.4451, 0.1053, 0.7188], ["N", "2i", 0.0639, 0.0184, 0.3077], ["N", "2i", 0.2351, 0.9129, 0.2456], ["N", "2i", 0.3791, 0.5883, 0.8739], ["N", "2i", 0.4848, 0.4204, 0.7939]], "relaxed_in": "r²SCAN+rVV10", "starting_structure": "a measured one from the Crystallography Open Database"}, "values": {"refractive_index_at_long_wavelengths": 1.73, "electronic_permittivity": 3.0, "refractive_index_at_589_nm": 1.77, "refractive_index_at_589_nm_by_polarisation": {"at 22° from c": 1.68, "at 59° from b": 1.81, "at 31° from b": 1.82}, "birefringence_at_long_wavelengths": 0.122, "birefringence_at_589_nm": 0.139, "abbe_number": 28, "onset_of_direct_absorption_at_1_per_μm_eV": 4.64, "onset_above_band_gap_eV": 0.04, "onset_of_direct_absorption_at_10_per_μm_eV": 4.77, "direct_absorption_at_589_nm_per_μm": 0, "efficiency_of_an_ideal_solar_cell_0.5_μm_thick_by_direct_absorption_percent": 0.0}, "ground_state": {"method": "r²SCAN+rVV10", "program": "dft", "energy_above_hull_meV_per_atom": 174, "magnetic_order": "none"}, "notes_on_the_results": {"notes": ["Every transition is moved up by 0.85 eV, which makes the least direct gap 4.64 eV, as in HSE06. The band gap in HSE06 is 4.61 eV, and without phonons nothing is absorbed between the two.", "The transition across r²SCAN+rVV10's least direct gap, at the zone-boundary point k = (0, 0.5, 0), is forbidden or nearly so: its Kane energy 2|p|²/m is under 0.01 eV. The first transition at that point whose mean Kane energy is 1 eV or more lies 0.20 eV higher.", "Some polarisation reaches 1 per μm at 4.64 eV, and at 5.20 eV all of them do, a spread of 0.56 eV. The first polarisation lies at 22° from b and the last nearly perpendicular to the ac plane, 55° apart. In between, the strongest absorption falls back to 0.54 per μm, at 5.09 eV.", "Up to 12 eV, the mean ε₂, smoothed by 0.1 eV, has peaks of 2.1 at 4.8 eV, 2.5 at 5.4 eV, 3.3 at 6.5 eV and 2.9 at 7.1 eV.", "The remaining notes are on the crystal's structure and ground state.", "Its volume ends 7% smaller than in the measured structure from which it began. The calculation leaves out thermal and zero-point expansion."]}, "run_times": {"this_property": ["HSE06 single point with band energies (78 atoms, 8 k-points, bands at 4 k-points): 46 s on 32 vCPUs (Intel Xeon).", "r²SCAN+rVV10 single point with independent-particle optics (78 atoms, 36 k-points, 284 bands, k·p interpolation between the k-points): 39 s on 16 vCPUs (AMD EPYC).", "r²SCAN+rVV10 single point with independent-particle optics (78 atoms, 36 k-points, 1 k-point for the optics, 113 empty bands): 83 s on 16 vCPUs (Intel Xeon).", "Together these used 57 vCPU-minutes."]}}